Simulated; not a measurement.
{"material": "amorphous Si₆₄N₂₁H₈O₇ at 2.140 g/cm³", "family": "covalent amorphous films", "design": {"base": "Si", "second": "N", "second_percent": 21, "third": "H", "third_percent": 8, "fourth": "O", "fourth_percent": 7, "packing": 85}, "nominal_atomic_percent": {"H": 8.0, "N": 21.0, "O": 7.0, "Si": 64.0}, "method": "One cell of this glass, which learned potentials quenched from the melt and DFT then relaxed. One cell's values scatter about the glass's. Springs hindered gas molecules from forming while it was hot, and where there is Si they also hinder any O from bonding to C or H. The density is an input. So fast a quench leaves far more dangling bonds than a real film has, and the composition may really crystallise or unmix. VASP then calculated the cells in r²SCAN+rVV10 at one k-point, without spin. A learned potential proposes how the ions follow a strain or a field, and directions in which it slides are pinned. That can leave one cell's modulus a fifth too high. The moduli are Voigt's averages, an upper bound. Neighbours are counted within 0.4 Å of the sum of their covalent radii but not across four-membered rings, and their means are over the atoms other than hydrogen. The mean bond length averages each kind of bond's median, and leaves out bonds to hydrogen. The formation energy is from the elements' crystals and molecules, with no correction. The electrons' responses are plain r²SCAN's. The spectrum is of independent electrons on a finer mesh, with the empty bands raised by HSE06's shift. The index is at 633 nm, from ε∞ in a finite field, with that spectrum's dispersion.", "check_against_measurements": {"summary": "Against measurements on deposited films, at their measured densities, this method's mean error, and its root-mean-square error in a change, were: Young's modulus 15% high and 31% (9 cases, and 4 with no value); index 31% high and 76% (10 cases, and 7 with no value); dielectric constant κ 4% low and 23% (13 cases, and 1 with no value). Over amorphous materials of all sorts, they were 1% high and 2% for 50 bond lengths, and 1% high and 13% for 53 coordination numbers. The index did no better than predicting no change. No formation energy or thermal conductivity was compared.", "properties": {"Young's modulus": {"bar": "missed, with an error in a change of 31%, against a bar of 22% and 143% for predicting no change", "least_change_taken_as_resolved": "37%"}, "dielectric constant κ": {"bar": "missed, with an error in a change of 23%, against a bar of 15% and 40% for predicting no change", "least_change_taken_as_resolved": "27%"}, "mean bond length": {"bar": "missed, with an error in a change of 2.7% among films, against a bar of 2% and 22% for predicting no change", "least_change_taken_as_resolved": "4%"}, "mean coordination number": {"bar": "missed, with an error in a change of 13% (15% among films), against a bar of 10% and 69% for predicting no change", "least_change_taken_as_resolved": "17%"}}, "failed": {"refractive index": "an error in a change of 76%, against a bar of 3.5% and 18% for predicting no change"}}, "atoms_in_the_cell": {"H": 8, "N": 22, "O": 7, "Si": 66}, "density_g_per_cm3": 2.14, "youngs_modulus_gpa": 94.131, "mean_coordination": 3.621, "mean_bond_length_angstrom": 2.088, "formation_energy_ev_per_atom": -0.457, "pressure_gpa": -2.377, "static_dielectric_constant": 11.017, "refractive_index": 3.057, "bulk_modulus_gpa": 54.364, "shear_modulus_gpa": 38.852, "electronic_dielectric_constant": 8.496, "hse06_gap_between_levels_at_gamma_ev": 0.777, "failures": [], "structure_from_the_learned_potential": {"cubic_cell_side_angstrom": 12.098, "positions_angstrom": {"H": [[0.281, 9.726, 3.899], [8.058, 10.042, 11.229], [7.26, 2.458, 4.244], [11.58, 7.67, 2.675], [7.746, 6.867, 10.395], [7.687, 8.257, 1.945], [7.917, 3.585, 1.614], [11.496, 1.742, 3.61]], "N": [[8.939, 1.594, 9.864], [10.313, 4.534, 1.083], [11.377, 0.554, 9.183], [8.507, 5.884, 2.786], [0.766, 5.941, 4.925], [10.845, 1.005, 6.464], [9.581, 3.472, 3.611], [11.315, 2.748, 11.128], [10.241, 7.509, 9.944], [9.6, 4.893, 10.376], [0.342, 4.011, 3.006], [9.378, 6.968, 0.382], [9.253, 5.55, 7.619], [11.893, 5.648, 8.908], [9.022, 7.343, 5.336], [8.837, 3.003, 6.379], [11.796, 5.847, 11.647], [10.706, 3.187, 8.374], [0.718, 8.268, 10.12], [7.665, 4.905, 5.269], [11.596, 6.692, 2.408], [11.558, 3.48, 5.596]], "O": [[1.135, 10.531, 1.411], [5.101, 8.527, 5.811], [6.695, 7.264, 4.132], [11.698, 0.46, 0.56], [10.69, 10.763, 2.205], [4.618, 8.427, 3.223], [11.378, 10.068, 11.795]], "Si": [[2.149, 1.32, 10.745], [3.698, 8.279, 1.839], [10.73, 11.908, 7.73], [2.561, 6.717, 7.518], [3.165, 3.444, 5.31], [6.13, 5.999, 0.383], [4.825, 6.565, 8.282], [4.933, 4.797, 2.078], [10.503, 2.661, 6.733], [11.956, 9.822, 10.259], [9.119, 6.555, 10.807], [7.216, 10.56, 10.102], [8.042, 4.483, 6.933], [3.771, 9.939, 8.711], [2.271, 8.172, 9.295], [2.534, 10.259, 2.253], [8.309, 3.343, 4.774], [0.856, 11.917, 9.486], [3.003, 4.17, 0.979], [2.527, 3.234, 9.209], [10.344, 4.83, 8.788], [11.832, 6.824, 10.197], [4.12, 0.372, 11.881], [11.677, 12.019, 5.359], [5.378, 1.081, 8.588], [9.284, 7.185, 7.057], [6.003, 4.49, 8.303], [4.95, 10.357, 10.778], [1.351, 2.876, 2.07], [3.962, 0.066, 2.184], [2.782, 6.137, 2.296], [8.019, 6.904, 1.458], [1.224, 7.447, 5.718], [11.245, 3.17, 3.933], [0.911, 4.415, 5.873], [2.303, 11.472, 7.607], [4.12, 5.411, 4.2], [9.674, 9.011, 5.177], [4.918, 8.095, 11.954], [0.674, 5.697, 3.223], [11.364, 8.409, 6.743], [10.772, 4.32, 11.542], [5.156, 7.568, 4.489], [4.272, 2.97, 7.561], [0.351, 1.854, 0.084], [3.763, 6.855, 10.394], [10.843, 6.203, 0.96], [8.041, 10.897, 4.534], [11.753, 10.993, 0.986], [5.839, 4.208, 10.721], [1.182, 4.903, 8.127], [10.099, 8.943, 8.986], [10.526, 1.993, 9.695], [7.738, 9.225, 8.116], [7.99, 6.328, 4.379], [10.264, 10.891, 3.796], [5.691, 1.83, 10.843], [3.528, 4.575, 10.838], [7.531, 0.796, 9.825], [9.054, 4.318, 2.208], [2.759, 1.566, 3.639], [1.909, 11.92, 5.25], [8.77, 10.792, 6.745], [5.421, 8.646, 7.442], [1.692, 9.636, 4.418], [0.278, 10.427, 7.031]]}}, "structure_relaxed_by_dft": {"cubic_cell_side_angstrom": 12.098, "positions_angstrom": {"H": [[0.223, 9.756, 3.907], [8.122, 10.184, 11.17], [7.252, 2.342, 4.21], [11.43, 7.646, 2.797], [7.731, 6.88, 10.39], [7.69, 8.245, 1.999], [7.921, 3.529, 1.532], [11.499, 1.705, 3.592]], "N": [[9.051, 1.577, 9.975], [10.314, 4.551, 1.069], [11.473, 0.594, 9.184], [8.468, 5.816, 2.752], [0.7, 5.94, 4.921], [10.869, 0.985, 6.485], [9.556, 3.424, 3.582], [11.394, 2.808, 11.115], [10.246, 7.572, 9.949], [9.604, 4.931, 10.375], [0.324, 4.002, 3.012], [9.374, 6.993, 0.387], [9.223, 5.499, 7.591], [11.854, 5.667, 8.905], [8.962, 7.238, 5.298], [8.828, 2.946, 6.364], [11.796, 5.886, 11.648], [10.688, 3.188, 8.372], [0.731, 8.294, 10.103], [7.616, 4.807, 5.246], [11.579, 6.713, 2.418], [11.518, 3.468, 5.582]], "O": [[1.2, 10.75, 1.449], [5.1, 8.45, 5.818], [6.649, 7.165, 4.09], [11.657, 0.508, 0.511], [10.729, 10.822, 2.218], [4.61, 8.459, 3.213], [11.467, 10.054, 11.867]], "Si": [[2.181, 1.308, 10.783], [3.652, 8.344, 1.846], [10.722, 11.907, 7.792], [2.496, 6.712, 7.496], [3.08, 3.458, 5.214], [6.128, 6.065, 0.356], [4.753, 6.43, 8.271], [4.878, 4.871, 2.046], [10.493, 2.634, 6.736], [12.002, 9.87, 10.309], [9.126, 6.602, 10.796], [7.251, 10.552, 10.002], [8.033, 4.42, 6.912], [3.804, 9.831, 8.708], [2.27, 8.133, 9.289], [2.558, 10.368, 2.306], [8.284, 3.25, 4.749], [0.925, 11.917, 9.499], [2.967, 4.189, 0.973], [2.441, 3.247, 9.244], [10.312, 4.831, 8.779], [11.82, 6.859, 10.192], [4.125, 0.342, 11.93], [11.734, 12.031, 5.368], [5.763, 1.795, 8.482], [9.192, 7.152, 7.029], [6.061, 4.356, 8.353], [4.997, 10.337, 10.764], [1.333, 2.87, 2.082], [4.216, 0.019, 2.272], [2.741, 6.185, 2.278], [8.016, 6.904, 1.46], [1.111, 7.468, 5.719], [11.219, 3.136, 3.919], [0.856, 4.414, 5.865], [2.286, 11.357, 7.623], [4.089, 5.418, 4.167], [9.58, 8.919, 5.099], [4.889, 8.111, 11.957], [0.634, 5.69, 3.222], [11.228, 8.429, 6.739], [10.792, 4.357, 11.529], [5.136, 7.559, 4.458], [4.032, 2.964, 7.495], [0.369, 1.883, 0.086], [3.747, 6.829, 10.403], [10.832, 6.232, 0.963], [8.18, 10.788, 4.618], [11.784, 11.063, 1.003], [5.829, 4.191, 10.78], [1.128, 4.909, 8.133], [10.199, 9.045, 8.998], [10.616, 2.011, 9.71], [7.801, 9.085, 8.083], [7.944, 6.228, 4.349], [10.376, 10.843, 3.829], [5.718, 1.808, 10.903], [3.508, 4.572, 10.836], [7.626, 0.837, 9.924], [9.043, 4.268, 2.166], [2.784, 1.542, 3.586], [1.965, 11.967, 5.265], [8.751, 10.785, 6.848], [5.47, 8.513, 7.446], [1.65, 9.681, 4.429], [0.229, 10.406, 7.003]]}}, "run_times": ["melt and quenches on learned NEPs in LAMMPS, and an anneal on PET-MAD-S 1.6, 6 runs (103 to 110 atoms): 3,608 to 4,240 s each on 4 vCPUs (AMD EPYC).", "r²SCAN+rVV10 relaxation in VASP, 6 runs (103 to 110 atoms): 447 to 1,241 s each on 16 vCPUs (AMD EPYC).", "r²SCAN response to a field in VASP, 3 runs (103 to 110 atoms): 983 to 1,303 s each on 16 vCPUs (AMD EPYC, Intel Xeon).", "r²SCAN response to a field in VASP (again, by damped steps, as the Born charges had missed their sum rule), 3 runs (103 to 110 atoms): 4,508 to 7,379 s each on 16 vCPUs (AMD EPYC, Intel Xeon).", "r²SCAN+rVV10 force constants in VASP, 3 runs (103 to 110 atoms): 589 to 1,081 s each on 16 vCPUs (AMD EPYC, Intel Xeon).", "r²SCAN+rVV10 elastic constants in VASP, 6 runs (103 to 110 atoms): 789 to 1,378 s each on 16 vCPUs (AMD EPYC, Intel Xeon).", "HSE06 levels in VASP, 4 runs (103 to 110 atoms): 102 to 124 s each on 16 vCPUs (AMD EPYC, Intel Xeon).", "r²SCAN optical spectrum in VASP, 4 runs (103 to 110 atoms): 345 to 1,016 s each on 16 vCPUs (AMD EPYC, Intel Xeon).", "r²SCAN response to a field in VASP, with no result: 96 s on 16 vCPUs (AMD EPYC)."]}